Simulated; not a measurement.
{"formula": "BaAg2GeTeS3", "space_group": "P1", "property": "dielectric response", "method": {"name": "r²SCAN perturbation theory for the field, and r²SCAN+rVV10 finite displacements for the vibrations, at 0 K", "program": "dft", "known_error": "In our tests against measurements, in r²SCAN, electronic permittivities over 5, in transition metals' compounds, were typically 16% too high (12 crystals), and static ones under 20 in those compounds were 13% off (10, mostly measured at room temperature)."}, "notes": ["In our tests on crystals that have gaps under 1.5 eV and no Pb or Bi, the electronic permittivity was up to 40% off.", "The indices and the reflectance, at normal incidence, hold well below the gap and above the vibrations, and the polarisability is by Clausius and Mossotti's relation. A single permittivity is a mean over directions, and the single index and the reflectance follow from the mean electronic permittivity. The principal indices are listed lowest first, and the birefringence is their spread.", "Tensors have x along a and y in the plane of a and b, and a Born tensor is that of the atom at its site's listed position, with a row for each direction of the field. An element's sites are numbered in the structure's order.", "The listed frequencies are harmonic, at Γ and transverse, with each degenerate set given once. Stability away from Γ wasn't calculated.", "The static permittivity is for a cell that keeps its shape, so it leaves out any part from a piezoelectric strain.", "The values leave out spin–orbit coupling.", "The remaining notes are on the crystal's structure and ground state.", "r²SCAN+rVV10 puts Cu's and Ag's filled d levels too high, so such a compound's gap is typically 0.6 to 1.1 eV too narrow, and can close."], "caution": "Some of these results are doubtful; see the notes after them.", "values": {"static_permittivity": 14.3, "electronic_permittivity": 6.81, "ionic_permittivity": 7.47, "refractive_index": 2.61, "principal_refractive_indices": [2.466, 2.631, 2.725], "birefringence": 0.259, "reflectance_below_the_gap": 0.199, "electronic_polarisability_Å3_per_formula_unit": 32.0, "static_permittivity_tensor": [[11.1, -1.0, -1.0], [-1.0, 14.2, 3.3], [-1.0, 3.3, 17.5]], "electronic_permittivity_tensor": [[6.35, -0.33, 0.39], [-0.33, 6.82, -0.01], [0.39, -0.01, 7.25]], "born_charges_e": [{"site": "Ag1", "mean": 1.23, "tensor": [[1.05, -0.24, 0.08], [-0.17, 1.4, -0.1], [-0.01, -0.15, 1.24]]}, {"site": "Ag2", "mean": 0.93, "tensor": [[0.8, -0.18, -0.02], [-0.31, 0.64, 0.22], [0.01, 0.03, 1.36]]}, {"site": "Ba", "mean": 2.82, "tensor": [[2.81, 0.09, -0.27], [0.14, 2.86, 0.09], [-0.18, 0.13, 2.78]]}, {"site": "Ge", "mean": 2.82, "tensor": [[2.69, 0.21, 0.22], [0.1, 2.78, -0.19], [0.37, -0.14, 3.0]]}, {"site": "Te", "mean": -1.46, "tensor": [[-1.12, -0.17, -0.08], [-0.08, -1.39, 0.11], [0.07, 0.09, -1.86]]}, {"site": "S1", "mean": -2.19, "tensor": [[-2.6, 0.16, 0.16], [0.16, -2.02, -0.05], [-0.2, 0.05, -1.95]]}, {"site": "S2", "mean": -2.02, "tensor": [[-1.71, -0.15, 0.14], [-0.16, -1.6, 0.36], [0.19, 0.24, -2.75]]}, {"site": "S3", "mean": -2.13, "tensor": [[-1.93, 0.28, -0.23], [0.31, -2.66, -0.43], [-0.24, -0.23, -1.81]]}], "infrared_active_frequencies_cm-1": [34, 41, 49, 56, 59, 72, 86, 102, 119, 132, 141, 158, 162, 185, 203, 222, 223, 274, 357, 377, 386], "permittivity_that_each_adds": [1.85, 0.44, 0.63, 0.06, 0.12, 1.04, 0.24, 0.52, 0.42, 0.17, 0.16, 0.11, 0.13, 0.07, 0.22, 0.46, 0.2, 0.14, 0.1, 0.19, 0.2], "other_optical_frequencies_cm-1": [], "highest_polar_longitudinal_frequency_cm-1": 404}, "structure": {"cell": {"a": 6.277, "b": 6.355, "c": 6.509, "alpha": 112.88, "beta": 114.03, "gamma": 98.78}, "sites": [["Ag", "1a", 0, 0, 0], ["Ag", "1a", 0.4074, 0.3532, 0.0298], ["Ba", "1a", 0.2233, 0.6607, 0.5462], ["Ge", "1a", 0.6632, 0.1142, 0.4728], ["Te", "1a", 0.0145, 0.497, 0.9019], ["S", "1a", 0.3162, 0.1445, 0.4726], ["S", "1a", 0.6607, 0.1095, 0.1278], ["S", "1a", 0.7252, 0.79, 0.5029]], "relaxed_in": "r²SCAN+rVV10", "starting_structure": "a calculated one from the Open Quantum Materials Database"}, "ground_state": {"method": "r²SCAN+rVV10", "program": "dft", "energy_above_hull_meV_per_atom": 50, "magnetic_order": "none"}, "notes_on_the_results": {"notes": ["The least direct gap is only 0.73 eV in r²SCAN+rVV10, whose gaps are usually too narrow, so the electronic permittivity and the figures that grow with it may be too large. In our tests r²SCAN's ε∞ was 7% above measurement in GaAs, but 29% in Cu₂O, whose band edge has d states.", "Of the 7.47 that the ions add to the mean permittivity, 1.85 comes from the vibration at 34 cm⁻¹ (kinetic energy 81% Ag), 1.04 from that at 72 cm⁻¹ (52% Ag, 24% Ba and 16% Te) and 0.63 from that at 49 cm⁻¹ (51% Ag, 30% Ba and 10% S). The polar vibrations' mean frequency, weighted by what each adds and taken over inverse squares, is 54 cm⁻¹.", "The lowest optical vibration's kinetic energy is 81% Ag, and the highest one's 69% S and 31% Ge."]}, "run_times": {"this_property": ["r²SCAN+rVV10 finite-difference Γ-point phonons with their ground state (8 atoms, 6×6×6 k-mesh): 3.9 min on 16 vCPUs (AMD EPYC).", "r²SCAN DFPT permittivity and Born charges with their ground state (8 atoms, 6×6×6 k-mesh, further k-points of its own for the field's response): 3.3 min on 16 vCPUs (Intel Xeon).", "Together these used 1.9 vCPU-hours."]}}